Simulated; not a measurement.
{"material": "amorphous Co₇₄B₁₄Si₇Al₅", "nominal_atomic_percent": {"Al": 5.0, "B": 14.0, "Co": 74.0, "Si": 7.0}, "how_its_cells_were_made": "The learned potential PET-OMat-S 1.0 cooled 4 melts of about 100 atoms (starting temperature 2300 to 2500 K) at 65 to 68 K/ps, with its pressure corrected to DFT's, to 45% of their starting temperature, and then to 300 K in a few ps. VASP, in r²SCAN at one k-point, with collinear spin from a ferromagnetic start, then relaxed each glass's atoms and volume at 0 K. So fast a quench leaves more disorder than a real glass has, and the composition may really crystallise or unmix.", "cell": "Number 1 of 4. One cell's values scatter about the glass's.", "atoms_in_the_cell": {"Al": 5, "B": 14, "Co": 73, "Si": 7}, "structure": {"method": "A learned potential's quench, relaxed in r²SCAN by VASP.", "cubic_cell_side_angstrom": 10.061, "positions_angstrom": {"Al": [[5.04, 1.39, 6.18], [0.25, 8.4, 9.34], [0.2, 4.34, 2.75], [3.91, 6.93, 8.08], [8.83, 0.37, 6.87]], "B": [[4.62, 4.61, 3.52], [6.68, 6.91, 1.41], [4.22, 9.48, 3.03], [1.95, 9.26, 6.29], [3.76, 1.13, 3.26], [0.49, 2.44, 5.01], [1.5, 6.29, 5.47], [1.75, 4.37, 8.3], [4.67, 4.92, 7.47], [6.7, 2.32, 3.55], [8.86, 6.74, 6.31], [8.86, 4.46, 1.03], [0.1, 9.71, 3.46], [8.76, 1.52, 1.04]], "Co": [[7.31, 6.97, 4.86], [2.39, 8.79, 8.2], [0.68, 0.46, 5.28], [1.82, 4.61, 0.79], [2.38, 2.1, 1.67], [4.34, 9.28, 6.97], [2.63, 7.17, 0.39], [3.06, 7.86, 2.95], [0.55, 0.59, 0.61], [8.94, 3.59, 4.51], [0.52, 7.79, 6.67], [5.66, 6.34, 3.16], [3.82, 5.64, 1.74], [8.46, 7.79, 0.86], [0.89, 8.4, 1.73], [8.96, 8.75, 5.0], [6.0, 3.68, 6.67], [3.47, 4.88, 9.27], [1.41, 6.35, 8.59], [5.67, 0.6, 3.81], [2.79, 5.16, 6.74], [8.19, 3.13, 2.43], [6.77, 9.63, 5.56], [0.12, 2.88, 0.91], [4.82, 2.73, 2.84], [9.29, 2.83, 6.66], [2.59, 9.53, 0.43], [7.72, 3.0, 0.04], [3.24, 9.83, 4.8], [8.0, 8.23, 7.23], [9.52, 1.93, 8.85], [6.04, 4.45, 1.62], [9.02, 6.49, 8.42], [4.64, 8.77, 9.52], [7.87, 4.99, 5.99], [3.02, 7.58, 5.92], [1.96, 2.66, 9.39], [0.03, 6.16, 0.73], [1.22, 8.21, 4.37], [5.0, 8.24, 4.49], [8.83, 9.83, 1.93], [6.58, 9.34, 0.76], [7.6, 5.58, 0.04], [0.24, 5.19, 6.84], [3.91, 3.03, 7.82], [2.08, 0.08, 2.75], [0.22, 1.7, 3.07], [3.97, 3.63, 5.29], [1.45, 6.25, 2.76], [5.22, 5.77, 5.62], [2.43, 2.07, 4.42], [4.46, 0.59, 1.41], [6.85, 1.29, 1.8], [7.04, 8.51, 3.02], [2.73, 1.04, 6.79], [6.31, 9.86, 8.14], [4.88, 8.06, 1.67], [4.2, 2.96, 0.45], [8.25, 0.8, 4.0], [3.84, 0.84, 8.87], [2.7, 3.99, 2.94], [1.37, 4.3, 4.85], [5.23, 6.39, 10.05], [6.41, 5.92, 7.85], [1.51, 2.94, 6.85], [9.99, 4.33, 9.18], [3.24, 5.89, 4.31], [6.54, 4.25, 4.1], [7.23, 2.17, 5.5], [8.41, 10.02, 9.41], [9.72, 6.12, 4.62], [8.03, 5.73, 2.55], [7.18, 1.94, 7.89]], "Si": [[6.95, 7.74, 9.18], [1.27, 0.64, 8.47], [5.9, 1.45, 9.78], [5.78, 4.14, 9.25], [5.9, 7.76, 6.61], [8.02, 4.21, 8.1], [9.29, 7.61, 3.01]]}}, "density": {"method": "The volume that VASP's r²SCAN gave after the learned potential's quench.", "known_error": "Against 31 measured amorphous metals it was 3% high on average, and its root-mean-square error in a change was 9%.", "g_per_cm3": 7.8}}